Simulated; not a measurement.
{"formula": "CaPdTe", "space_group": "P6_3mc", "property": "relaxed structure and formation energy", "method": {"name": "r²SCAN", "program": "our DFT code", "known_error": "On compounds other than oxides and halides in our tests, it missed measured formation enthalpies by 0.06 eV per atom and volumes by 1.6% on average. Its competing phases and elements may have used any of our builds. Put on one zero, their energies agreed within 0.13 meV per atom in nine of ten, but about one magnetic run in fifty ended in another state."}, "notes": ["The values with spin–orbit coupling rest on a further run, with no atom moved. All the others leave it out. In our tests on six compounds, our DFT code and VASP differed by 0.01 eV per atom on average in the coupling's effect on the formation energy.", "The hull is built from a list of measured and predicted phases of these elements, in the same method. Most of those were relaxed by a learned potential and then loosely by DFT, which in a few left the potential's cell as it was.", "In our tests the cohesive energies of 22 transition metals missed by 0.4 eV per atom on average, and a compound carries its elements' errors in proportion.", "The formation energy is relative to fcc Ca, fcc Pd (ferromagnetic in r²SCAN, unlike the real metal; the moments lower that metal by about 10 meV per Pd atom) and trigonal Te.", "Our list of phases has no other structure of this formula, so none was compared."], "caution": "Some of these results are doubtful; see the notes after them.", "structure": {"cell": {"a": 4.58, "c": 7.958}, "sites": [["Ca", "2a", 0, 0, 0], ["Pd", "2b", "1/3", "2/3", 0.2454], ["Te", "2b", "1/3", "2/3", 0.752]], "relaxed_in": "r²SCAN", "before_relaxation": {"source": "a calculated one from the Alexandria database", "space_group": "P6_3mc", "cell": {"a": 4.606, "c": 7.926}, "sites": [["Ca", "2a", 0, 0, 0], ["Pd", "2b", "1/3", "2/3", 0.223], ["Te", "2b", "1/3", "2/3", 0.7622]]}}, "values": {"formation_energy_eV_per_atom": -1.205, "energy_above_hull_meV_per_atom": 79, "cohesive_energy_eV_per_atom": 4.02, "band_gap_eV": 0.0, "states_at_fermi_level_per_eV_per_atom": 0.004, "unenhanced_sommerfeld_coefficient_mJ_per_K2_per_mol_of_atoms": 0.009, "density_g_per_cm3": 6.3, "volume_Å3_per_atom": 24.1, "magnetic_order": "none", "formation_energy_with_spin_orbit_eV_per_atom": -1.194, "band_gap_with_spin_orbit_eV": 0.0, "states_at_fermi_level_with_spin_orbit_per_eV_per_atom": 0.004, "dimensions_of_bonding": 3, "is_polar": true, "nearest_neighbours_Å": {"Pd–Te": 2.64, "Ca–Pd": 3.29}, "neighbours": {"Ca": "6 Pd (3 at 3.29 and 3 at 3.33 Å) and 6 Te (3 at 3.30 and 3 at 3.32 Å) [CaTe₆ octahedron]", "Pd": "3 Te at 2.64 Å and 6 Ca (3 at 3.29 and 3 at 3.33 Å) [PdTe₃ trigonal plane]", "Te": "3 Pd at 2.64 Å and 6 Ca (3 at 3.30 and 3 at 3.32 Å)"}, "shortest_distances_of_other_pairs_Å": {"Ca–Ca": 3.98}, "lowest_mixture_of_other_formulas": [{"formula": "CaTe", "space_group": "Fm-3m", "share_of_atoms": 0.667, "formation_energy_eV_per_atom": -1.925, "structure_is_from": "the Materials Project"}, {"formula": "Pd", "share_of_atoms": 0.333}], "energy_above_that_mixture_meV_per_atom": 79}, "notes_on_the_results": {"notes": ["DFT reaches this structure both by itself and after a learned potential has taken the relaxation's first steps. No distortion of lower symmetry was looked for, except any that an order of spins or orbitals brings, so the crystal may be unstable against one.", "The states at the Fermi level are averaged over about 0.1 eV. The mesh of k-points doesn't resolve so few, so they and the Sommerfeld coefficient are only rough.", "Through its 6 Te, Ca shares faces with 2 Ca, edges with 6 Ca and 6 Pd, and corners with 12 Ca (Ca–Te–Ca 133°) and 6 Pd. Through its 3 Te, Pd shares edges with 6 Ca, and corners with 6 Ca and 6 Pd (Pd–Te–Pd 120°).", "No lower state came from starting with parallel spins.", "Any gap is under 0.05 eV, as the valence and conduction bands touch or nearly do.", "With spin–orbit coupling it has no gap, as the valence and conduction bands touch. Without it there is none, as they touch.", "Its bands, in r²SCAN, touch or overlap only slightly, and that functional can close a real gap."]}, "run_times": {"relaxation_and_ground_state": ["The learned potential PET-MAD, first guess at the structure, which DFT may not use (6 atoms): 10 s on 4 vCPUs (AMD EPYC).", "Our DFT code, r²SCAN single point, 5 runs (6 atoms): from 5 s (320 k-points, light settings) to 26 s (320 k-points, spin-polarised, light settings) on 4 vCPUs (Intel Xeon), summing to 63 s.", "Our DFT code, r²SCAN relaxation, 4 runs (6 atoms): from 10 s (144 k-points, 3 steps) to 2.0 min (320 k-points, 16 steps) on 4 vCPUs (Intel Xeon), summing to 2.9 min.", "Our DFT code, r²SCAN relaxation (6 atoms, 847 k-points, 7 steps): 17 s on 16 vCPUs (AMD EPYC).", "Our DFT code, r²SCAN single point with band energies, 2 runs (6 atoms, 405 k-points): 19 s (bands at 9 k-points) and 37 s (bands at 138 k-points) on 4 vCPUs (Intel Xeon).", "Our DFT code, r²SCAN single point with band energies (6 atoms, 405 k-points, bands at 383 k-points): 13 s on 16 vCPUs (AMD EPYC).", "Our DFT code, r²SCAN single point with density of states (6 atoms, 196 k-points, 1,568-point k-mesh for the density of states): 24 s on 4 vCPUs (Intel Xeon).", "Our DFT code, r²SCAN+SOC single point with density of states (6 atoms, 196 k-points, 1,568-point k-mesh for the density of states): 46 s on 16 vCPUs (Intel Xeon).", "Our DFT code, r²SCAN+SOC single point with band energies (6 atoms, 196 k-points, bands at 10 k-points): 21 s on 4 vCPUs (AMD EPYC).", "Our DFT code, r²SCAN+SOC single point with band energies (6 atoms, 196 k-points, with a search for the band edges over many further k-points): 12 s on 16 vCPUs (AMD EPYC).", "Together these used 46 vCPU-minutes."]}}